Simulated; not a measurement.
{"formula": "Na3Tb2SbTe6", "space_group": "C2/m", "property": "refractive index and optical absorption", "method": {"name": "r²SCAN+rVV10 by independent particles, moved to HSE06's gap, without excitons, local fields, phonons or spin–orbit coupling", "program": "our DFT code", "known_error": "We have no test with 4f electrons held in the core, and in our tests on 54 other crystals with direct gaps over 1.2 eV, it missed the refractive index measured below the gap by 3% on average."}, "notes": ["If p, d or f levels of Sb and Te form a band edge, spin–orbit coupling mixes them, which can shrink the spread between polarisations. The 4f electrons of Tb are held in the core, so every transition from or to them is missing, and the real crystal can absorb light below these onsets.", "The onsets share the error of HSE06's gap. In our tests on six semiconductors with 4f electrons in the core, HSE06's gap was narrower than the measured one, mostly an edge of absorption, by 0.35 eV on average and by up to 0.6.", "Coordinates of k are in the reciprocal axes of the conventional cell.", "The remaining notes are on the crystal's structure and ground state.", "Tb is calculated as trivalent, with its 4f electrons held in the core, so their moment and levels are left out. Its PAW file is pslibrary's, regenerated with an added f projector that was set by agreement with VASP.", "The gap in r²SCAN+rVV10 is typically 20 to 30% too narrow, by our tests.", "With spin–orbit coupling a gap in r²SCAN+rVV10 is usually too narrow, so it needn't be nearer the real one than the gap without.", "The ground state's values with spin–orbit coupling are our DFT code's without it, plus the changes that VASP finds in r²SCAN, since our DFT code can't add it with our PAW files that hold 4f electrons in the core."], "caution": "Some of these results are doubtful; see the notes after them.", "structure": {"cell": {"a": 7.641, "b": 13.233, "c": 7.834, "beta": 108.94}, "sites": [["Na", "2a", 0, 0, 0], ["Na", "4g", 0, 0.336, 0], ["Tb", "4h", 0, 0.167, 0.5], ["Sb", "2d", 0, 0.5, 0.5], ["Te", "4i", 0.2467, 0, 0.7334], ["Te", "8j", 0.2437, 0.3347, 0.7352]], "relaxed_in": "r²SCAN+rVV10", "starting_structure": "a calculated one from the Alexandria database"}, "values": {"refractive_index_at_long_wavelengths": 2.96, "electronic_permittivity": 8.78, "refractive_index_at_589_nm": 3.59, "refractive_index_at_589_nm_by_polarisation": {"perpendicular to the ab plane": 3.19, "along b": 3.76, "along a": 3.79}, "birefringence_at_long_wavelengths": 0.265, "birefringence_at_589_nm": 0.595, "abbe_number": null, "onset_of_direct_absorption_at_1_per_μm_eV": 2.39, "onset_above_band_gap_eV": 0.13, "onset_of_direct_absorption_at_10_per_μm_eV": 2.46, "direct_absorption_at_589_nm_per_μm": 0, "efficiency_of_an_ideal_solar_cell_0.5_μm_thick_by_direct_absorption_percent": 13.6}, "ground_state": {"method": "r²SCAN+rVV10", "program": "our DFT code", "energy_above_hull_meV_per_atom": 5, "magnetic_order_without_4f_moments": "none"}, "notes_on_the_results": {"notes": ["Every transition is moved up by 0.31 eV, which makes the least direct gap 2.39 eV, as in HSE06. The band gap in HSE06 is 2.26 eV, and without phonons nothing is absorbed between the two.", "The transition across r²SCAN+rVV10's least direct gap, at a point near k = (0.25, 0, 0.33), is allowed: its Kane energy 2|p|²/m is 2.41 eV, as a mean over polarisations.", "Some polarisation reaches 1 per μm at 2.39 eV, and at 2.58 eV all of them do, a spread of 0.19 eV. The first polarisation lies at 5° from a and the last nearly perpendicular to the ab plane, 88° apart.", "Up to 9 eV, the mean ε₂, smoothed by 0.1 eV, has peaks of 13 at 2.8 eV and 18 at 3.5 eV.", "The mean index rises by 0.9472 from 656 to 486 nm, for an Abbe number of 2.7, which doesn't count, since the crystal absorbs at or near those wavelengths.", "Sunlight (AM1.5G) offers 9.5 mA/cm² above the band gap of 2.26 eV, of which a film 500 nm thick on a mirror, with no reflection at its front, absorbs 7.5 by direct transitions. With only the radiative loss of a perfect absorber with that gap, a film's efficiency would be 13.6%.", "Spin–orbit coupling, which is left out, narrows the least direct gap by an estimated 0.17 eV, and may move the onsets by as much.", "The remaining notes are on the crystal's structure and ground state.", "The ground state's band edges weren't searched for again with spin–orbit coupling, so its gap with that may be too wide."]}, "run_times": {"this_property": ["Our DFT code, HSE06 single point with band energies (12 atoms, 3×3×3 k-mesh, bands at 10 k-points): 6.3 min on 16 vCPUs (Intel Xeon).", "Our DFT code, r²SCAN+rVV10 single point with independent-particle optics (12 atoms, 60 k-points, 156 bands, k·p interpolation between the k-points): 2.6 min on 4 vCPUs (Intel Xeon).", "Our DFT code, r²SCAN+rVV10 single point with independent-particle optics (12 atoms, 60 k-points, 1 k-point for the optics, 34 empty bands): 50 s on 4 vCPUs (Intel Xeon).", "Together these used 1.9 vCPU-hours."]}}